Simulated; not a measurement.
{"formula": "La(SeO4)F", "space_group": "C2/m", "property": "effective masses", "method": {"name": "r²SCAN without spin–orbit coupling or phonons, as the bare bands' conductivity masses, averaged over each edge's carriers at 300 K", "program": "The DFT code and BoltzTraP2 26.3.1", "known_error": "We have no test on bands as narrow as its holes', whose masses depend strongly on the functional, and whose real carriers often hop as small polarons, while in our tests the electrons' masses of 12 semiconductors were 8% off HSE06's."}, "notes": ["A carrier's mass is the harmonic mean over directions.", "The distance to the next band is the least at one k-point, among the states within 0.1 eV of the edge.", "The remaining notes are on the crystal's structure and ground state.", "The gap in r²SCAN is typically 20 to 30% too narrow, by our tests."], "values": {"electron_mass_mₑ": 1.9, "electron_masses_by_direction_mₑ": {"along b": 0.92, "along [10−1]": 3.7, "at 19° from [101]": 4.6}, "electron_density_of_states_mass_mₑ": 3.0, "effective_density_of_conduction_states_at_300_K_per_cm3": 1.3e+20, "conduction_bottom_at": "Γ", "distance_to_the_next_conduction_band_eV": 0.43, "hole_mass_mₑ": 7.7, "hole_masses_by_direction_mₑ": {"normal to the ab plane": 3.6, "along a": 12, "along b": 39}, "hole_density_of_states_mass_mₑ": 9.4, "effective_density_of_valence_states_at_300_K_per_cm3": 7.2e+20, "valence_top_at": "Γ", "distance_to_the_next_valence_band_eV": 0.09}, "structure": {"cell": {"a": 9.522, "b": 7.518, "c": 6.933, "beta": 105.54}, "sites": [["La", "4i", 0.2081, 0, 0.1304], ["Se", "4i", 0.3503, 0, 0.726], ["O", "4i", 0.2475, 0, 0.4979], ["O", "4i", 0.4774, 0, 0.2639], ["O", "8j", 0.1898, 0.3291, 0.1462], ["F", "4i", 0.0257, 0, 0.827]], "relaxed_in": "r²SCAN", "starting_structure": "a calculated one from the Alexandria database"}, "ground_state": {"method": "r²SCAN", "program": "dft", "energy_above_hull_meV_per_atom": 17, "magnetic_order": "none"}, "run_times": {"this_property": ["r²SCAN single point with band energies, 5 runs (14 atoms, 45 k-points): from 7 s (bands at 72 k-points) to 21 s (bands at 320 k-points) on 16 vCPUs (AMD EPYC), summing to 64 s.", "BoltzTraP2, band interpolation and Boltzmann transport (14 atoms, 7 bands, 582 irreducible k-points): 9 s on 4 vCPUs (AMD EPYC).", "Together these used 18 vCPU-minutes."]}}